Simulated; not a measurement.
{"formula": "Cs2VCl4", "space_group": "I4/mmm", "property": "band gap", "method": {"name": "HSE06, without phonons or spin–orbit coupling", "program": "dft", "known_error": "In our tests on 44 magnetic insulators of 3d metals, HSE06 missed the measured gap, mostly an edge of absorption, by 0.7 eV on average, and was usually too wide."}, "notes": ["Whether the gap is direct is judged in the zone of the magnetic cell, which is twice as large as the crystal's primitive cell and folds its bands.", "Excitations within a partly filled d shell can absorb light far below this gap.", "The remaining notes are on the crystal's structure and ground state.", "r²SCAN+U+rVV10 can choose the wrong magnetic order, or give one to a crystal that really has none."], "structure": {"cell": {"a": 5.044, "c": 16.782}, "sites": [["Cs", "4e", 0, 0, 0.3552], ["V", "2a", 0, 0, 0], ["Cl", "4c", 0, 0.5, 0], ["Cl", "4e", 0, 0, 0.1494]], "relaxed_in": "r²SCAN+U+rVV10 (U = 1 eV on V)", "starting_structure": "a calculated one from the Alexandria database"}, "values": {"band_gap_eV": 4.07, "gap_type": "direct", "least_direct_gap_eV": 4.07, "sizes_of_the_largest_moments_within_atomic_spheres_μB": {"V": 2.52}}, "ground_state": {"method": "r²SCAN+U+rVV10", "program": "dft", "energy_above_hull_meV_per_atom": 23, "band_gap_eV": 2.96, "magnetic_order": "antiferromagnetic"}, "run_times": {"this_property": ["HSE06 single point with band energies (14 atoms, 3×3×3 k-mesh, bands at 5 k-points, spin-polarised): 31 s on 16 vCPUs (Intel Xeon)."]}}